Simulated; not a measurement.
{"formula": "Ca2BiH", "space_group": "P4/nmm", "property": "lattice thermal conductivity", "of": {"temperature_K": 300}, "method": {"name": "the phonons' Boltzmann equation with three-phonon, four-phonon and isotope scattering, and wave-like tunnelling between branches, on forces from r²SCAN", "program": "The DFT code, phono3py 4.13 and FourPhonon 1.3, with our own scripts for the force constants", "known_error": "In our test of r²SCAN near 300 K on 44 crystals that are bonded in three dimensions, it lay typically 13% above single crystals' measured values and 50% above polycrystals', and one in ten was off by a factor of 2. None of those was a metal or a magnet, or held hydrogen."}, "notes": ["The crystal is taken as perfectly ordered, and any mixing of its elements on one kind of site, as in a solid solution, would usually lower the conductivity, and greatly if their masses differ widely.", "The conductivity is a mean over directions, for the perfect lattice as it is at 0 K, whether or not that survives to this temperature.", "The force constants were fitted to the forces in 90 randomly displaced supercells, with Born charges found by perturbation theory with r²SCAN.", "The strongest bonds set the cubic forces' share, which says little of a loosely held atom.", "The carriers' medians are weighted by the heat that each mode carries, and that of the free path needn't be the product of the other two. These medians follow whichever modes still carry the heat, so more scattering can raise them.", "Branches are counted from the lowest at each wavevector.", "The phonons' mesh has 1,183 wavevectors, and a listed mode's share of the heat is that of all its equivalent wavevectors together. The modes nearest Γ also stand for the longer waves that the mesh misses, so their shares, and those of the lowest frequencies, depend on the mesh.", "Tunnelling between branches is in the conductivity, and is left out of the shares of the heat and of the medians.", "Hydrogen's zero-point motion is large, and its effect on the force constants is left out. In our test, r²SCAN gave LiH 1.5 times its measured conductivity, and NaH 3 times a pressed pellet's.", "An element's sites are numbered in the order in which the structure lists them.", "Wavevectors q are in the reciprocal axes of the conventional cell.", "The vibrations are calculated without spin–orbit coupling, which can shift them with such heavy atoms.", "The remaining notes are on the crystal's structure and ground state.", "Without spin–orbit coupling, the gap in r²SCAN of a compound of Pb, Bi or Po can be far wider than the real one, as it is in PbTe and Bi₂Te₃.", "With spin–orbit coupling a gap in r²SCAN is usually too narrow, so it needn't be nearer the real one than the gap without."], "values": {"conductivity_W_per_m_K": 3.3, "conductivity_by_axis_W_per_m_K": {"a": 3.6, "b": 3.6, "c": 2.6}, "isotopically_pure_conductivity_W_per_m_K": 3.3, "conductivity_in_100_nm_grains_W_per_m_K": 2.4, "conductivity_by_axis_within_one_100_nm_grain_W_per_m_K": {"a": 2.8, "b": 2.8, "c": 1.7}, "frequency_below_which_heat_is_carried_in_100_nm_grains_cm-1": {"50%": 61, "90%": 204}, "percent_of_heat_by_the_lowest_three_branches_in_100_nm_grains": 50, "lattice_thermal_diffusivity_mm2_per_s": 2.3, "isochoric_heat_capacity_MJ_per_m3_K": 1.41, "heat_carriers": {"median_free_path_nm": 18, "median_speed_km_per_s": 2.1, "median_lifetime_ps": 9.1, "percent_of_heat_capacity_that_carries_half_the_heat": 2.2}, "frequency_below_which_heat_is_carried_cm-1": {"50%": 49, "90%": 184}, "percent_of_heat_by_frequency_cm-1": {"0 to 25": 21, "25 to 50": 32, "50 to 75": 19, "75 to 100": 2, "100 to 125": 4, "125 to 150": 5, "150 to 175": 7, "175 to 200": 3, "200 to 225": 4, "over 225": 4}, "percent_of_heat_by_branch": {"1": 21, "2": 20, "3": 20, "4": 6, "5": 4, "6": 1, "7 to 24": 27}, "modes_that_carry_the_most_heat": [{"branch": 3, "at": "q = (1/13, 0, 1/7)", "equivalent_wavevectors": 8, "frequency_cm-1": 30, "speed_km_per_s": 3.7, "lifetime_ps": 44, "percent_of_heat": 4.5}, {"branch": 3, "at": "q = (1/13, 0, 0)", "equivalent_wavevectors": 4, "frequency_cm-1": 21, "speed_km_per_s": 3.7, "lifetime_ps": 70, "percent_of_heat": 4.2}, {"branch": 2, "at": "q = (1/13, 0, 1/7)", "equivalent_wavevectors": 8, "frequency_cm-1": 21, "speed_km_per_s": 2.6, "lifetime_ps": 42, "percent_of_heat": 2.0}, {"branch": 1, "at": "q = (1/13, 0, 0)", "equivalent_wavevectors": 4, "frequency_cm-1": 12, "speed_km_per_s": 2.1, "lifetime_ps": 97, "percent_of_heat": 1.9}, {"branch": 1, "at": "q = (1/13, 0, 1/7)", "equivalent_wavevectors": 8, "frequency_cm-1": 20, "speed_km_per_s": 2.5, "lifetime_ps": 39, "percent_of_heat": 1.9}, {"branch": 1, "at": "q = (1/13, 1/13, 1/7)", "equivalent_wavevectors": 8, "frequency_cm-1": 21, "speed_km_per_s": 2.0, "lifetime_ps": 59, "percent_of_heat": 1.7}, {"branch": 3, "at": "q = (0, 0, 1/7)", "equivalent_wavevectors": 2, "frequency_cm-1": 25, "speed_km_per_s": 4.4, "lifetime_ps": 40, "percent_of_heat": 1.6}, {"branch": 3, "at": "q = (1/13, 1/13, 1/7)", "equivalent_wavevectors": 8, "frequency_cm-1": 36, "speed_km_per_s": 3.5, "lifetime_ps": 20, "percent_of_heat": 1.6}], "heat_capacity_weighted_anharmonic_linewidth_percent_of_frequency": 2.4, "cubic_forces_at_classical_thermal_displacements_percent_of_harmonic": 19, "four_phonon_percent_of_heat_carrying_phonons_scattering": 7, "tunnelling_percent_of_conductivity": 4}, "structure": {"origin_choice": 2, "cell": {"a": 4.656, "c": 8.762}, "sites": [["Ca", "2a", 0.75, 0.25, 0], ["Ca", "2c", 0.25, 0.25, 0.3477], ["Bi", "2c", 0.25, 0.25, 0.7204], ["H", "2c", 0.25, 0.25, 0.0848]], "relaxed_in": "r²SCAN", "starting_structure": "a calculated one, made by putting other elements into a structure from the Materials Project or the Crystallography Open Database and relaxing it with the learned potential PET-OMat"}, "ground_state": {"method": "r²SCAN", "program": "dft", "energy_above_hull_meV_per_atom": 0, "magnetic_order": "none"}, "notes_on_the_results": {"notes": ["The conductivity would be 8% higher without four-phonon scattering, and 2% lower in the relaxation-time approximation.", "Our own correction for the longest sound waves, which phono3py's mesh samples poorly, gives 10% of the conductivity.", "The grains' walls are taken to scatter every phonon. The conductivity in grains includes 0.14 W/(m K) of tunnelling, which was calculated again with the walls' scattering added to the modes' widths. The values by axis within one grain include tunnelling.", "Tunnelling isn't calculated again for the mean values without four-phonon scattering and with one isotope of each element, but is held at 0.14 W/(m K).", "By the fitted force constants, the lowest optical mode at Γ is 53 cm⁻¹, moving the atoms mostly perpendicular to c, with 92% of its kinetic energy on Bi; and the lowest mode of the waves that double the cell, at Z, is 34 cm⁻¹, moving the atoms mostly perpendicular to c, with 77% of its kinetic energy on Bi and 22% on Ca (14% on Ca1). Under 40 cm⁻¹ the fit can be off by tens of cm⁻¹, and can hide a weak instability. A mode can be low because its atoms are heavy, so these shares needn't show which atom is held most loosely.", "A separate calculation of its harmonic spectrum, by frozen waves, found no imaginary mode at its own wavevectors."]}, "run_times": {"this_property": ["Drawing of randomly displaced supercells: 1 s on 4 vCPUs (AMD EPYC).", "r²SCAN single point, 52 runs: from 7 s (40 atoms, 2×2×2 k-mesh) to 54 s (40 atoms, 3×3×3 k-mesh) on 16 vCPUs, summing to 14 min.", "r²SCAN single point, 42 runs: from 18 s (24 atoms, 12 k-points) to 50 s (40 atoms, 6 k-points) on 4 vCPUs (Intel Xeon), summing to 21 min.", "r²SCAN DFPT permittivity and Born charges with their ground state (8 atoms, 72 k-points, further k-points of its own for the field's response): 67 s on 4 vCPUs (Intel Xeon).", "phono3py and FourPhonon, phonon Boltzmann transport with three-phonon scattering and randomly sampled four-phonon processes, after a fit of force constants to given forces (8 atoms, 1,183 three-phonon q-points): 2.2 min on 16 vCPUs (AMD EPYC).", "Together these used 5.9 vCPU-hours."]}}